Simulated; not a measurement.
{"formula": "Ba3Rh2Sn3", "space_group": "Cmcm", "property": "band gap", "method": {"name": "HSE06, without phonons or spin–orbit coupling", "program": "dft", "known_error": "In our tests HSE06 closed several narrow gaps, of up to 0.3 eV, and an optical one of 0.75 eV. A zero can also be false where the real crystal has a lower symmetry."}, "values": {"band_gap_eV": 0.0, "band_gap_with_spin_orbit_eV": null}, "structure": {"cell": {"a": 4.639, "b": 12.428, "c": 16.766}, "sites": [["Ba", "4c", 0, 0.1474, 0.25], ["Ba", "8f", 0, 0.4461, 0.1053], ["Rh", "8f", 0, 0.2645, 0.6079], ["Sn", "4c", 0, 0.8469, 0.25], ["Sn", "8f", 0, 0.1746, 0.0388]], "relaxed_in": "r²SCAN", "starting_structure": "a calculated one from the Alexandria database"}, "ground_state": {"method": "r²SCAN", "program": "dft", "energy_above_hull_meV_per_atom": 78, "band_gap_eV": 0.0, "band_gap_with_spin_orbit_eV": 0.0, "magnetic_order": "none"}, "notes_on_the_results": {"notes": ["HSE06 with spin–orbit coupling wasn't run, since so plain a metal would have no gap with it either."]}, "run_times": {"this_property": ["HSE06 single point with band energies (16 atoms, 54 k-points, bands at 9 k-points): 53 s on 32 vCPUs (Intel Xeon)."]}}